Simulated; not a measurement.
{"formula": "Y4Ge5Si2", "space_group": "P2/m", "property": "relaxed structure and formation energy", "method": {"name": "r²SCAN", "program": "dft", "known_error": "On alloys and other crystals with few anions or none in our tests, it missed measured formation enthalpies by 0.05 eV per atom and volumes by 1.5% on average. Its competing phases and elements may have used one too. Put on one zero, their energies agreed within 0.13 meV per atom in nine of ten, but about one magnetic run in fifty ended in another state."}, "notes": ["A learned potential took the relaxation's first steps, and DFT finished it. No distortion of lower symmetry was looked for, except any that an order of spins or orbitals brings, so the crystal may be unstable against one.", "The hull is built from a list of measured and predicted phases of these elements, in the same method. Most of those were relaxed by a learned potential and then loosely by DFT, which in a few left the potential's cell as it was.", "In our tests the cohesive energies of 22 transition metals missed by 0.4 eV per atom on average, and a compound carries its elements' errors in proportion.", "The states at the Fermi level are averaged over about 0.1 eV.", "A label such as Y1 counts that element's sites, in the structure's order.", "The formation energy is relative to hcp Y (ferromagnetic in r²SCAN, unlike the real metal; the moments lower that metal by about 40 meV per Y atom), diamond Ge and diamond Si.", "Our list of phases has no other structure of this formula, so none was compared."], "values": {"formation_energy_eV_per_atom": -0.721, "energy_above_hull_meV_per_atom": 22, "cohesive_energy_eV_per_atom": 4.83, "band_gap_eV": 0.0, "states_at_fermi_level_per_eV_per_atom": 0.28, "unenhanced_sommerfeld_coefficient_mJ_per_K2_per_mol_of_atoms": 0.66, "density_g_per_cm3": 5.61, "volume_Å3_per_atom": 20.85, "magnetic_order": "none", "dimensions_of_bonding": 3, "is_polar": false, "nearest_neighbours_Å": {"Si–Si": 2.33, "Ge–Si": 2.44, "Ge–Ge": 2.59, "Y–Ge": 2.93}, "neighbours": {"Y1": "6 Ge (2 at 3.02, 2 at 3.04 and 2 at 3.24 Å) and 4 Si (2 at 3.06 and 2 at 3.10 Å)", "Y2": "8 Ge at 2.93 to 3.22 Å and 2 Si at 2.98 Å", "Ge1": "4 Ge (2 at 2.77 and 2 at 2.82 Å) and 4 Y at 2.93 Å", "Ge2": "1 Si at 2.44 Å, 2 Ge at 2.66 and 2.77 Å and 6 Y (2 at 3.02, 2 at 3.10 and 2 at 3.24 Å)", "Ge3": "1 Si at 2.53 Å, 2 Ge at 2.59 and 2.82 Å and 6 Y (2 at 3.03, 2 at 3.04 and 2 at 3.22 Å)", "Si": "1 Si at 2.33 Å, 2 Ge at 2.44 and 2.53 Å and 6 Y (2 at 2.98, 2 at 3.06 and 2 at 3.10 Å)"}, "shortest_distances_of_other_pairs_Å": {"Y–Y": 3.81}, "lowest_mixture_of_other_formulas": [{"formula": "Y2Ge3", "space_group": "Fmmm", "share_of_atoms": 0.758, "formation_energy_eV_per_atom": -0.826, "structure_is_from": "our own calculations"}, {"formula": "Y3Si5", "space_group": "P-62c", "share_of_atoms": 0.162, "formation_energy_eV_per_atom": -0.725, "structure_is_from": "our own calculations"}, {"formula": "Si", "share_of_atoms": 0.081}], "energy_above_that_mixture_meV_per_atom": 22}, "structure": {"cell": {"a": 6.901, "b": 4.147, "c": 8.023, "beta": 92.69}, "sites": [["Y", "2m", 0.2548, 0, 0.6122], ["Y", "2m", 0.2677, 0, 0.1293], ["Ge", "1b", 0, 0.5, 0], ["Ge", "2n", 0.0576, 0.5, 0.3441], ["Ge", "2n", 0.3749, 0.5, 0.8744], ["Si", "2n", 0.4112, 0.5, 0.3726]], "relaxed_in": "r²SCAN", "before_relaxation": {"source": "a calculated one from the Alexandria database", "space_group": "P2/m", "cell": {"a": 6.906, "b": 4.146, "c": 8.106, "beta": 93.08}, "sites": [["Y", "2m", 0.2573, 0, 0.6077], ["Y", "2m", 0.271, 0, 0.1299], ["Ge", "1b", 0, 0.5, 0], ["Ge", "2n", 0.0537, 0.5, 0.3432], ["Ge", "2n", 0.3705, 0.5, 0.873], ["Si", "2n", 0.4126, 0.5, 0.3712]]}}, "notes_on_the_results": {"notes": ["The relaxed crystal is itself among the listed phases, one from Alexandria.", "No lower state came from starting with parallel spins.", "Its electrons could fill whole bands, but these overlap the next by at least 1.14 eV."]}, "run_times": {"relaxation_and_ground_state": ["The learned potential PET-MAD, first guess at the structure, which DFT may not use (11 atoms): 10 s on 4 vCPUs (Intel Xeon).", "r²SCAN single point, 2 runs (11 atoms): 13 s (144 k-points, light settings) and 16 s (48 k-points, spin-polarised) on 4 vCPUs (AMD EPYC).", "r²SCAN single point, 3 runs (11 atoms): from 9 s to 11 s (both of those: 144 k-points, spin-polarised, light settings) on 16 vCPUs (AMD EPYC), summing to 30 s.", "r²SCAN relaxation, 2 runs (11 atoms): 14 s (168 k-points, 6 steps) and 20 s (360 k-points, 5 steps) on 16 vCPUs (AMD EPYC).", "r²SCAN single point with band energies (11 atoms, 200 k-points, bands at 276 k-points): 17 s on 16 vCPUs (AMD EPYC).", "Together these used 24 vCPU-minutes."]}}